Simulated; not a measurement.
{"formula": "TaV3C2As2", "space_group": "P3m1", "property": "optical response and colour of a metal", "method": {"name": "r²SCAN", "program": "dft", "known_error": "In our tests on 21 metals, its reflectance near 633 nm missed the measured one by 4 percentage points in the median, but by 19 to 28 in copper, TiN and AuAl₂, and in an earlier test by 38 in VN."}, "notes": ["The spectrum is that of independent particles, without local fields or spin–orbit coupling. The free electrons' damping isn't calculated, but taken as 0.1 eV. The transitions between bands are smeared by 0.1 eV, and their lifetimes, which would smooth peaks and dips, are left out.", "A reflectance is a flat surface's at normal incidence, and the colour is that of its mirror reflection in daylight. They and ε are means over polarisations. The film is free-standing and has that mean ε, and the sunlight is AM1.5G. The sphere is far smaller than the wavelength, and a value for a range is a mean over photon energy. The dip is the lowest clear local minimum from 390 to 750 nm, and its place is only rough.", "The lowest plasmon is taken as the first energy at which ε₁ rises through zero with an ε₂ under 2, or under 5 if that zero is sharp. The strongest peak of energy loss can lie far higher. Over 8 eV ε₁ often grazes zero, so the plasmon can be many eV wide, and another zero could have counted. Its energy hasn't been tested against measurement."], "structure": {"cell": {"a": 3.177, "c": 11.356}, "sites": [["Ta", "1a", 0, 0, 0], ["V", "1a", 0, 0, 0.3216], ["V", "1b", "1/3", "2/3", 0.4982], ["V", "1b", "1/3", "2/3", 0.808], ["C", "1c", "2/3", "1/3", 0.41], ["C", "1c", "2/3", "1/3", 0.8959], ["As", "1a", 0, 0, 0.6532], ["As", "1b", "1/3", "2/3", 0.1683]], "relaxed_in": "r²SCAN", "starting_structure": "a calculated one from the Open Quantum Materials Database"}, "values": {"unscreened_plasma_energy_of_free_electrons_eV": 4.02, "least_unscreened_plasma_energy_over_polarisations_eV": 3.84, "polarisation_of_plasmon_and_onset": "along c", "lowest_plasmon_eV": 21.78, "interband_onset_eV": null, "reflectance_percent": {"450 nm": 43, "550 nm": 52, "633 nm": 55, "650 nm": 55}, "permittivity_at_633_nm": {"ε1": -0.55, "ε2": 21}, "dip_in_reflectance": {"wavelength_nm": 400, "reflectance_percent": 41}, "interband_ε2": {"0.5 eV": 38, "0.75 eV": 49, "1 eV": 47, "1.25 eV": 34, "1.5 eV": 29, "2 eV": 20, "3 eV": 11, "5 eV": 13}, "plasmonic_quality_−ε1/ε2_at_633_nm": 0.03, "colour_CIELAB": {"L*": 77, "a*": -1, "b*": 9, "C*": 9}, "sunlight_absorbed_by_an_opaque_piece_percent": 43, "daylight_through_a_10_nm_film_percent": 25, "width_of_hyperbolic_range_eV": 0.0, "absorption_of_a_small_sphere_in_water_um2_per_um3": {"400 to 700 nm": 14, "700 to 1350 nm": 4.6}, "mean_interband_ε2_from_800_to_2500_nm": 40}, "ground_state": {"method": "r²SCAN", "program": "dft", "energy_above_hull_meV_per_atom": 35, "magnetic_order": "none"}, "notes_on_the_results": {"notes": ["The free electrons' plasma energy is 4.02 eV (3.8 across c and 4.4 along c). The plasmon is given for light polarised along c, where the crystal conducts best. That polarisation's ε₁ first rises through zero at 0.63 eV, but with an ε₂ of 39 that is too damped to count as a plasmon. The lowest zero that is sharp, or has little loss, is the plasmon at 21.78 eV.", "Up to 8 eV, the mean ε₂ of the transitions between bands has local peaks of 51 at 0.8 eV and 18 at 3.7 eV. For light polarised along c, the ε₂ of the transitions between bands is already over 1 at 0.3 eV, the lowest energy that is looked at, so no onset is given. A clear window, in which it stays under 1 just above the plasmon, is looked for only where the plasmon lies under 5 eV.", "At 633 nm, by axis, ε is 2.8 + 19i across c and −7.2 + 25i along c. Depending on the polarisation, it reflects 50% across c and 63% along c, a contrast of 13 points.", "The absorption of a small sphere of it in water has no strong, clear peak between 0.5 and 5 eV, but rises to 39 μm² per μm³ by 5 eV. The sphere's plasmon needs ε₁ near −3.5 and a small ε₂.", "From 1.23 eV to 3.15 eV, ε₁ is negative for one polarisation and positive for another, and that is the widest of several such stretches. But to count as hyperbolic it has to be larger in size than ε₂ in both, and no such range is 0.05 eV wide. Within that stretch it comes nearest at 2.63 eV, where ε is 3.9 + 11i across c and −4.8 + 14i along c."]}, "run_times": {"this_property": ["r²SCAN single point with independent-particle optics (8 atoms, 784 k-points, 100 bands, k·p interpolation between the k-points): 71 s on 4 vCPUs (AMD EPYC)."]}}